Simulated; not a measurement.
{"material": "amorphous Ge₄₂P₈Se₃₁Te₁₉", "family": "selector and phase-change alloys", "design": {"base": "Ge", "second": "Se", "second_percent": 31, "third": "P", "third_percent": 8, "fourth": "Te", "fourth_percent": 19}, "nominal_atomic_percent": {"Ge": 42.0, "P": 8.0, "Se": 31.0, "Te": 19.0}, "method": "One cell of this glass, which learned potentials quenched from the melt and DFT then relaxed. One cell's values scatter about the glass's. The melts were cooled under a load, which was chosen to bring six trial glasses near their measured densities. So fast a quench leaves more disorder than a real glass has, and the composition may really crystallise or unmix. VASP then calculated the cells in r²SCAN+rVV10 at one k-point, without spin. A cell counts as relaxed if no force is over 0.15 eV/Å. A learned potential proposes how the ions follow a strain or a field, and directions in which it slides are pinned. That can leave one cell's modulus a fifth too high. The moduli are Voigt's averages, an upper bound. Neighbours are counted within 0.4 Å of the sum of their covalent radii but not across four-membered rings, and their means are over the atoms. The mean bond length averages each kind of bond's median. The formation energy is from the elements' crystals and molecules, whose runs had their own cutoff and k-meshes, with no correction. The electrons' responses are plain r²SCAN's. The spectrum is of independent electrons on a finer mesh, with the empty bands raised by HSE06's shift. Tauc's line is fitted where α is 100,000 to 400,000 per cm. The index is at 1550 nm, from that spectrum alone. The index leaves out the defects' absorption, below the Tauc gap or under 0.25 eV in r²SCAN. A nearly gapless cell's index can be a fifth from the others'.", "check_against_measurements": {"summary": "Against measurements on chalcogenide films and glasses, this method's mean error, and its root-mean-square error in a change, were: density 3% low and 4% (32 cases, and 1 with no value); Young's modulus 14% low and 20% (32 cases); index 7% high and 11% (18 cases); dielectric constant κ 4% high and 24% (8 cases, and 2 with no value); Tauc gap 22% low and 29% (27 cases). Over amorphous materials of all sorts, they were 1% high and 2% for 50 bond lengths, and 1% high and 13% for 53 coordination numbers. Between like materials the Tauc gap did no better than predicting no change. There were too few cases to judge dielectric constant κ. No formation energy or thermal conductivity was compared.", "properties": {"density": {"bar": "met", "least_change_taken_as_resolved": "10%"}, "Young's modulus": {"bar": "missed, with an error in a change of 20%, against a bar of 13% and 44% for predicting no change", "least_change_taken_as_resolved": "22%"}, "refractive index": {"bar": "missed, with an error in a change of 11%, against a bar of 3.5% and 22% for predicting no change", "least_change_taken_as_resolved": "13%"}, "mean bond length": {"bar": "missed, with an error in a change of 2.7% among films, against a bar of 2% and 22% for predicting no change", "least_change_taken_as_resolved": "4%"}, "mean coordination number": {"bar": "missed, with an error in a change of 13% (15% among films), against a bar of 10% and 69% for predicting no change", "least_change_taken_as_resolved": "17%"}}, "failed": {"Tauc gap, between like materials": "an error in a change of 29%, against a bar of 9% and 24% for predicting no change"}}, "atoms_in_the_cell": {"Ge": 42, "P": 8, "Se": 31, "Te": 19}, "density_g_per_cm3": 4.898, "youngs_modulus_gpa": 31.643, "mean_coordination": 2.88, "mean_bond_length_angstrom": 2.533, "formation_energy_ev_per_atom": -0.049, "bulk_modulus_gpa": 25.215, "shear_modulus_gpa": 12.257, "failures": [], "structure_from_the_learned_potential": {"cubic_cell_side_angstrom": 14.03, "positions_angstrom": {"Ge": [[2.528, 11.15, 8.105], [3.275, 7.713, 0.398], [12.465, 11.154, 7.705], [9.454, 3.261, 2.439], [11.188, 12.687, 1.415], [11.458, 9.192, 1.669], [5.116, 13.778, 11.245], [1.42, 3.529, 9.379], [1.647, 2.49, 4.555], [10.868, 9.075, 13.314], [2.17, 12.219, 4.251], [8.812, 5.934, 7.307], [5.647, 3.148, 9.82], [9.482, 9.916, 3.118], [13.255, 0.194, 1.362], [13.765, 0.332, 7.272], [4.813, 10.925, 1.266], [7.423, 13.963, 2.286], [10.312, 5.28, 13.756], [8.383, 6.37, 3.613], [7.384, 6.1, 11.5], [0.36, 4.636, 12.462], [5.2, 7.566, 7.492], [0.059, 1.3, 12.473], [4.78, 13.731, 13.698], [11.328, 8.136, 8.844], [3.511, 10.248, 11.367], [2.468, 4.859, 1.64], [5.617, 9.972, 4.628], [12.024, 12.209, 11.356], [12.158, 8.206, 11.339], [1.084, 7.726, 9.477], [7.186, 3.004, 13.161], [4.153, 1.054, 6.817], [11.999, 4.193, 6.887], [2.8, 2.47, 0.926], [5.583, 4.367, 6.29], [11.857, 4.149, 2.859], [3.509, 2.188, 8.944], [11.88, 7.282, 4.873], [10.277, 1.207, 5.195], [5.112, 11.69, 7.888]], "P": [[13.443, 8.96, 7.897], [9.311, 12.353, 2.991], [3.723, 8.677, 5.259], [0.654, 9.283, 4.684], [10.974, 5.104, 4.983], [2.242, 8.027, 3.664], [13.897, 7.758, 6.1], [2.331, 10.29, 5.789]], "Se": [[1.864, 1.011, 2.496], [12.225, 5.926, 12.119], [9.476, 12.925, 5.208], [4.728, 8.561, 12.781], [11.008, 1.969, 7.393], [6.104, 13.825, 7.266], [12.724, 2.24, 0.109], [5.098, 1.752, 0.907], [12.495, 7.261, 2.554], [3.124, 0.042, 9.971], [1.984, 5.399, 10.776], [4.514, 6.124, 1.654], [3.386, 8.837, 9.156], [3.026, 12.3, 0.165], [6.745, 10.215, 6.72], [6.896, 1.363, 10.992], [13.653, 12.631, 9.162], [1.232, 6.354, 0.172], [5.241, 4.78, 11.43], [2.335, 9.435, 1.843], [3.933, 5.286, 7.68], [13.911, 13.006, 12.877], [12.825, 11.026, 2.127], [2.362, 1.984, 12.682], [10.986, 5.556, 8.676], [1.291, 4.758, 3.657], [8.386, 2.396, 4.465], [6.761, 12.53, 0.255], [7.657, 4.741, 1.834], [6.302, 6.282, 5.094], [2.283, 13.641, 6.38]], "Te": [[0.607, 4.438, 7.076], [12.469, 1.651, 3.845], [13.288, 2.298, 10.204], [10.094, 9.074, 5.544], [7.074, 8.851, 2.643], [8.815, 7.575, 13.668], [10.608, 0.484, 11.182], [4.644, 2.496, 4.673], [6.043, 11.399, 10.472], [9.913, 11.474, 13.344], [7.581, 7.485, 9.188], [4.89, 12.311, 3.755], [0.503, 9.227, 11.656], [10.045, 10.85, 8.839], [9.372, 13.535, 8.923], [13.067, 12.379, 5.519], [9.104, 1.351, 0.606], [7.504, 3.424, 7.889], [9.172, 4.071, 11.536]]}}, "structure_relaxed_by_dft": {"cubic_cell_side_angstrom": 14.044, "positions_angstrom": {"Ge": [[2.53, 11.089, 8.132], [3.21, 7.78, 0.392], [12.561, 11.172, 7.621], [9.488, 3.336, 2.363], [11.138, 12.799, 1.417], [11.185, 9.421, 2.286], [5.112, 13.776, 11.199], [1.35, 3.461, 9.387], [1.765, 2.451, 4.533], [11.024, 9.147, 13.867], [2.263, 12.226, 4.188], [8.964, 5.897, 7.098], [5.584, 3.133, 9.773], [9.143, 10.189, 3.74], [13.246, 0.21, 1.358], [13.922, 0.361, 7.326], [4.931, 10.966, 1.231], [7.417, 0.122, 2.23], [10.459, 5.321, 13.615], [8.301, 6.339, 3.682], [7.314, 6.204, 11.488], [0.183, 4.774, 12.463], [5.242, 7.526, 7.509], [0.0, 1.271, 12.44], [4.763, 13.788, 13.638], [11.268, 8.034, 8.788], [3.43, 10.323, 11.389], [2.391, 4.865, 1.568], [5.592, 9.745, 4.508], [12.032, 12.13, 11.375], [12.111, 8.633, 11.608], [1.061, 7.733, 9.655], [7.133, 3.166, 13.162], [4.213, 1.01, 6.781], [12.077, 3.978, 6.868], [2.71, 2.503, 0.798], [5.554, 4.364, 6.263], [11.935, 4.195, 2.788], [3.488, 2.192, 8.868], [12.148, 7.084, 5.125], [10.389, 1.157, 5.085], [5.095, 11.642, 7.842]], "P": [[13.504, 8.969, 8.008], [9.2, 12.545, 2.831], [3.613, 8.622, 5.223], [0.62, 9.346, 4.748], [11.193, 4.963, 4.98], [2.136, 8.067, 3.635], [0.112, 7.792, 6.272], [2.369, 10.325, 5.76]], "Se": [[1.909, 1.046, 2.449], [12.197, 6.136, 11.871], [9.628, 12.906, 5.038], [4.651, 8.612, 12.789], [11.095, 1.772, 7.323], [6.147, 13.769, 7.317], [12.759, 2.292, 0.092], [5.026, 1.85, 0.744], [12.544, 7.499, 2.813], [3.14, 0.004, 9.924], [1.94, 5.346, 10.787], [4.444, 6.125, 1.573], [3.361, 8.801, 9.2], [3.066, 12.28, 0.162], [6.638, 10.02, 6.678], [6.854, 1.4, 11.001], [13.69, 12.639, 9.137], [1.142, 6.459, 0.157], [5.259, 4.774, 11.391], [2.313, 9.517, 1.854], [3.892, 5.189, 7.677], [13.917, 12.987, 12.831], [12.736, 11.203, 2.283], [2.309, 1.892, 12.578], [11.005, 5.39, 8.58], [1.386, 4.743, 3.679], [8.49, 2.359, 4.391], [6.766, 12.63, 0.218], [7.593, 4.741, 1.862], [6.112, 6.304, 5.023], [2.357, 13.619, 6.364]], "Te": [[0.592, 4.402, 7.07], [12.58, 1.727, 3.775], [13.197, 2.173, 10.155], [10.19, 8.458, 6.149], [7.205, 8.686, 2.473], [8.926, 7.627, 13.766], [10.669, 0.434, 11.296], [4.733, 2.454, 4.626], [6.02, 11.376, 10.457], [9.981, 11.502, 13.383], [7.673, 7.398, 9.063], [5.004, 12.22, 3.772], [0.638, 9.141, 11.963], [10.025, 11.038, 8.517], [9.242, 13.596, 9.089], [13.234, 12.51, 5.495], [9.084, 1.486, 0.472], [7.404, 3.367, 7.852], [9.119, 4.152, 11.493]]}}, "run_times": ["melt and quench on a learned NEP in LAMMPS, and an anneal on PET-MAD-S 1.6, 6 runs (100 atoms): 801 to 1,204 s each on 4 vCPUs (AMD EPYC, Intel Xeon).", "r²SCAN+rVV10 relaxation in VASP, 6 runs (100 atoms): 585 to 1,560 s each on 16 vCPUs (AMD EPYC, Intel Xeon).", "r²SCAN response to a field in VASP, 4 runs (100 atoms): 2,159 to 3,506 s each on 16 vCPUs (AMD EPYC).", "r²SCAN+rVV10 force constants in VASP, 4 runs (100 atoms): 469 to 1,951 s each on 16 vCPUs (AMD EPYC, Intel Xeon).", "r²SCAN+rVV10 elastic constants in VASP, 6 runs (100 atoms): 860 to 1,303 s each on 16 vCPUs (AMD EPYC, Intel Xeon).", "HSE06 levels in VASP, 4 runs (100 atoms): 150 to 313 s each on 16 vCPUs (AMD EPYC, Intel Xeon).", "r²SCAN optical spectrum in VASP, 4 runs (100 atoms): 350 to 561 s each on 16 vCPUs (AMD EPYC, Intel Xeon)."]}